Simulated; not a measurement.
{"formula": "BiPtSe", "space_group": "P3m1", "property": "plasma frequency and Fermi velocity", "method": {"name": "r²SCAN", "program": "The DFT code and BoltzTraP2 26.3.1", "known_error": "In our tests on 28 metals, its plasma frequencies missed the measured ones by 13% in the median and were mostly too high, most of all in the magnets Fe and FeSn, at 1.7 and 2.6 times the measured."}, "notes": ["BoltzTraP2 interpolated the bands from 336 irreducible k-points. The sums over the Fermi surface are at 300 K, without spin–orbit coupling. The plasma frequency is Drude's, unscreened. All electrons are taken to have one mean free path λ, which isn't calculated. Correlations that make electrons heavier are left out."], "structure": {"cell": {"a": 4.001, "c": 5.097}, "sites": [["Bi", "1a", 0, 0, 0], ["Pt", "1b", "1/3", "2/3", 0.2895], ["Se", "1c", "2/3", "1/3", 0.5202]], "relaxed_in": "r²SCAN", "starting_structure": "a calculated one from the Alexandria database"}, "values": {"plasma_frequency_eV": 5.59, "rms_fermi_velocity_1e5_m_per_s": 7.53, "resistivity_times_mean_free_path_1e-16_ohm_m2": 12.9, "lowest_plasma_frequency_eV": 4.55, "highest_plasma_frequency_eV": 6.05, "resistivity_times_mean_free_path_along_best_axis_1e-16_ohm_m2": 11.1, "resistivity_times_mean_free_path_along_worst_axis_1e-16_ohm_m2": 19.1}, "ground_state": {"method": "r²SCAN", "program": "dft", "energy_above_hull_meV_per_atom": 57, "magnetic_order": "none"}, "notes_on_the_results": {"notes": ["The plasma frequency is 6.05 eV in the ab plane and 4.55 along c, with a root mean square of 5.59. On their own k-mesh, these sums have 0.50 states per eV and atom at the Fermi level.", "The resistivity times λ is 11.1 × 10⁻¹⁶ Ω m² in the ab plane and 19.1 along c, with a harmonic mean of 12.9.", "The remaining notes are on the crystal's structure and ground state.", "The crystal lies 57 meV per atom above another structure of this formula, one from the Materials Project in space group P2_13."]}, "run_times": {"this_property": ["r²SCAN single point with band energies, 3 runs (3 atoms, 800 k-points): from 21 s (bands at 131 k-points) to 28 s (bands at 320 k-points) on 4 vCPUs (Intel Xeon), summing to 76 s.", "BoltzTraP2, band interpolation and Boltzmann transport, 2 runs (3 atoms, 3 bands): 10 s (336 irreducible k-points) and 11 s (131 irreducible k-points) on 4 vCPUs (Intel Xeon).", "Together these used 6.5 vCPU-minutes."]}}